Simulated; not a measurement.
{"material": "amorphous SiO₂/largely crystalline HfO₂ with an oxide layer of 75% Th and 25% Mo", "family": "dipole layers between amorphous silica and largely crystalline hafnia", "design": {"dopant": "Mo", "codopant": "Th", "share": 75}, "added_cations_1e14_per_cm2": {"Mo": 1.81, "Th": 5.44}, "method": "Learned potentials made this structure. NEP89 quenched the two films, and PET-MAD relaxed them, and then, with every mass set to 25 u, melted the middle of the stack at 5000 K, held it at 3200 K for 4.5 ps, cooled it to 1400 K in 9 ps and then to 100 K, and relaxed it. r²SCAN at 500 eV (PAW, Γ point, dipole correction) then relaxed it for up to 12 steps, towards 0.12 eV/Å. Atoms tagged 0 stayed where the potentials put them, and those tagged 2 moved as one body. The undoped stacks' and crystalline oxides' values were calculated beforehand in the DFT code, with the same PAW files. A threshold shift is the vacuum step of a blank, which is the same stack with a layer of HfO₂, less this stack's.", "check_against_measurements": "This method missed its check: for six elements, differences between mean shifts were 0.32 V off, where 0.25 was allowed and predicting no change gives 0.44. That supports a large change's direction, and not its size. The other quantities are unchecked. No measured shift was compared for Mo. No measured shift was compared for Th.", "limits": "There is no silicon channel, gate metal or fixed charge, and the layer was put at the interface by hand. The potentials have no explicit long-range electrostatics. PET-MAD's energies favour large dipoles more than r²SCAN's do, so it probably exaggerates differences between layers. The slab's free faces can set its gap. The melt's height is fixed by an assumed volume for each oxide, which the added thickness mostly repeats.", "note": "This is one small glass. Its step scatters from glass to glass by 0.6 to 1.2 V, depending on the layer, so only the mean of many is a prediction. A state's shares are as the DFT code divides it among the atoms, and another division would give other shares.", "zero_of_the_shifts": "The blank only adds HfO₂ to HfO₂, which should shift nothing, yet its vacuum step lies 0.26 ± 0.05 V from that of the stack with no layer, for an unknown cause. So the zero of these shifts is unsure by about that much, and those from the blank were mostly more negative than the measured ones.", "threshold_shift_of_all_cells_V": {"mean": -0.302, "standard_error": 0.068, "cells": 125, "mean_from_the_stack_with_no_layer": -0.033}, "r2SCAN": {"vacuum_step_hafnia_less_silica_eV": -0.998, "slab_gap_eV": 2.596, "highest_filled_state_shares": {"O": 0.95, "Si": 0.0, "Hf": 0.04, "Th": 0.0, "Mo": 0.0}, "lowest_empty_state_shares": {"O": 0.38, "Si": 0.01, "Hf": 0.0, "Th": 0.04, "Mo": 0.57}, "threshold_shift_V": -0.526, "largest_force_left_eV_per_angstrom": 0.1, "dopants": {"Mo": {"effective_coordination_number": 4.12, "oxygen_bond_angstrom": 1.795, "share_of_its_oxygens_on_Si": 0.12, "share_of_its_oxygens_on_Hf": 0.38}, "Th": {"effective_coordination_number": 5.65, "oxygen_bond_angstrom": 2.342, "share_of_its_oxygens_on_Si": 0.31, "share_of_its_oxygens_on_Hf": 0.59}}, "Si_O_Si_bridges": 42, "oxygens_on_one_Si": 12, "O_O_bonds": 0}, "structure_from_the_learned_potentials": {"cell_angstrom": [10.5, 10.5, 30.0], "elements": "O Si Si O O O Si O O O O Si O Si Si O Si Si O O O Si Si O O O O O O O O O Si O O O Si Si O O O Si O O O O Si O Si O Si O O O O Si O O Si Si O O Si Si O O Si O Si O O O Hf O O Hf O O Hf O O O Hf Hf Hf O O Hf O O Hf O O Hf O O O Hf O O O O O O Hf Hf O O O O O O O O O O O Hf Hf O O O O O O Hf Hf O O Hf O O Hf Hf Hf O O O O Hf O Hf Hf Hf Th O Th O O O O O O O O Mo Th Th O Th O O O O O Mo O Th O O", "tags": "11011110011110101111101110110111100101000000001100000110011111001001000012212211222112212211122211111112211121121222122111212212221122222111122111111111111111111111111111", "positions_angstrom": [[1.559, 2.488, 9.614], [1.732, 7.993, 9.545], [0.545, 3.571, 8.978], [2.693, 8.69, 10.671], [10.489, 4.34, 10.306], [8.414, 1.462, 10.1], [1.781, 1.142, 10.471], [4.433, 6.752, 5.392], [5.133, 9.379, 5.887], [8.742, 9.336, 10.495], [4.87, 5.511, 9.634], [7.774, 10.492, 13.539], [9.971, 4.37, 16.404], [8.955, 9.348, 7.028], [5.727, 9.163, 11.796], [5.259, 4.156, 5.447], [0.099, 1.414, 13.081], [9.338, 7.858, 10.774], [1.584, 1.236, 12.149], [3.284, 0.693, 9.961], [7.902, 4.074, 14.46], [8.358, 6.497, 8.282], [2.949, 8.453, 12.276], [4.375, 8.004, 16.927], [8.646, 4.967, 12.074], [4.256, 7.725, 7.829], [8.656, 6.711, 9.855], [1.443, 1.712, 17.485], [6.817, 6.023, 8.205], [6.78, 10.29, 12.278], [0.69, 1.248, 14.578], [9.237, 7.583, 12.358], [4.889, 0.425, 9.574], [9.848, 2.943, 8.004], [9.446, 10.3, 8.242], [1.783, 9.158, 13.175], [4.066, 5.213, 5.826], [10.127, 4.367, 11.924], [5.896, 3.523, 7.858], [5.955, 1.586, 5.932], [10.474, 4.151, 5.715], [6.244, 3.152, 6.312], [1.408, 8.662, 8.065], [2.59, 8.597, 5.824], [10.284, 9.016, 6.102], [8.441, 7.936, 7.602], [7.127, 2.367, 10.589], [7.519, 9.039, 14.298], [6.064, 0.06, 6.546], [7.864, 3.404, 6.125], [1.165, 8.214, 6.532], [2.559, 4.74, 5.378], [1.379, 4.453, 7.881], [5.716, 1.673, 10.196], [4.305, 9.312, 12.673], [1.242, 4.994, 6.329], [0.971, 6.608, 6.361], [2.45, 6.56, 9.318], [8.292, 8.516, 15.661], [9.353, 0.16, 9.788], [5.336, 9.546, 10.28], [7.038, 3.909, 10.023], [9.262, 3.897, 6.79], [3.867, 6.323, 8.618], [0.434, 0.265, 10.191], [5.434, 0.229, 8.046], [4.122, 8.143, 6.231], [0.389, 7.766, 10.375], [6.134, 4.733, 8.919], [9.126, 5.378, 7.432], [7.634, 10.082, 6.389], [3.843, 5.244, 7.424], [5.624, 6.485, 16.785], [5.64, 7.78, 22.806], [5.639, 0.003, 22.612], [0.304, 10.488, 16.906], [9.14, 7.779, 22.804], [7.392, 5.293, 24.567], [2.454, 8.107, 17.191], [6.966, 4.112, 20.292], [9.142, 0.002, 22.612], [0.389, 2.852, 24.617], [9.14, 4.0, 24.194], [8.73, 5.064, 20.441], [0.386, 2.339, 19.203], [3.889, 5.294, 24.567], [9.138, 2.528, 22.804], [2.319, 5.465, 20.295], [3.889, 8.102, 24.619], [7.389, 2.852, 24.622], [10.421, 7.591, 19.342], [0.345, 1.375, 20.958], [2.682, 9.564, 18.622], [9.141, 9.249, 24.196], [0.39, 8.101, 24.618], [0.391, 0.044, 24.569], [7.342, 6.594, 21.035], [9.387, 10.437, 20.53], [1.921, 9.675, 15.925], [5.744, 2.993, 15.467], [9.434, 3.507, 19.451], [5.496, 4.405, 13.089], [2.964, 3.197, 15.225], [0.389, 5.294, 24.567], [2.14, 3.999, 24.193], [5.636, 5.506, 20.453], [5.371, 9.357, 20.007], [4.46, 0.662, 15.952], [7.39, 0.042, 24.569], [3.952, 1.015, 20.852], [4.701, 1.82, 13.211], [9.142, 5.253, 22.609], [6.705, 10.434, 18.146], [2.141, 0.002, 22.612], [5.64, 5.254, 22.611], [5.64, 2.528, 22.806], [7.116, 1.104, 14.544], [5.64, 4.0, 24.194], [7.389, 6.664, 23.093], [8.607, 8.782, 19.679], [0.64, 5.275, 12.849], [0.384, 6.2, 20.905], [2.14, 2.528, 22.804], [9.862, 0.595, 18.641], [3.89, 2.852, 24.62], [3.89, 1.413, 23.095], [5.745, 0.848, 19.938], [7.39, 8.101, 24.621], [2.139, 5.253, 22.61], [2.14, 9.249, 24.194], [1.92, 6.858, 18.868], [7.25, 5.148, 16.986], [0.389, 6.664, 23.093], [5.641, 9.25, 24.196], [0.388, 1.413, 23.094], [2.14, 7.78, 22.802], [3.89, 0.043, 24.57], [3.797, 6.764, 21.0], [4.062, 4.545, 19.595], [6.832, 8.509, 18.888], [1.753, 3.814, 19.216], [7.389, 1.414, 23.095], [3.889, 6.664, 23.093], [6.25, 1.189, 16.64], [0.575, 7.255, 13.888], [8.035, 2.312, 16.866], [3.533, 5.231, 14.471], [10.136, 2.841, 12.52], [2.914, 6.921, 12.814], [9.046, 6.273, 18.931], [4.106, 5.147, 16.714], [0.345, 8.582, 17.625], [9.044, 7.19, 15.07], [0.519, 9.109, 20.612], [7.524, 0.977, 20.85], [8.327, 3.964, 16.217], [2.984, 9.331, 20.642], [7.351, 6.262, 13.215], [5.249, 2.041, 18.262], [2.92, 0.658, 14.439], [9.158, 9.838, 15.988], [6.252, 7.661, 11.914], [5.572, 6.391, 14.768], [5.885, 6.729, 18.826], [2.002, 6.714, 15.527], [6.064, 2.798, 13.682], [7.225, 2.47, 12.219], [3.362, 3.166, 17.579], [7.244, 8.068, 16.834], [9.299, 0.381, 13.024]]}, "structure_after_r2SCAN": {"cell_angstrom": [10.5, 10.5, 30.0], "elements": "O Si Si O O O Si O O O O Si O Si Si O Si Si O O O Si Si O O O O O O O O O Si O O O Si Si O O O Si O O O O Si O Si O Si O O O O Si O O Si Si O O Si Si O O Si O Si O O O Hf O O Hf O O Hf O O O Hf Hf Hf O O Hf O O Hf O O Hf O O O Hf O O O O O O Hf Hf O O O O O O O O O O O Hf Hf O O O O O O Hf Hf O O Hf O O Hf Hf Hf O O O O Hf O Hf Hf Hf Th O Th O O O O O O O O Mo Th Th O Th O O O O O Mo O Th O O", "tags": "11011110011110101111101110110111100101000000001100000110011111001001000012212211222112212211122211111112211121121222122111212212221122222111122111111111111111111111111111", "positions_angstrom": [[1.578, 2.476, 9.557], [1.776, 8.005, 9.523], [0.545, 3.571, 8.978], [2.792, 8.747, 10.551], [10.577, 4.356, 10.3], [8.496, 1.501, 10.052], [1.834, 1.157, 10.434], [4.433, 6.752, 5.392], [5.133, 9.379, 5.887], [8.788, 9.358, 10.475], [4.867, 5.503, 9.633], [7.898, 10.486, 13.46], [10.2, 4.426, 16.164], [8.955, 9.348, 7.028], [5.815, 9.187, 11.746], [5.259, 4.156, 5.447], [0.197, 1.413, 13.032], [9.396, 7.887, 10.735], [1.665, 1.273, 12.105], [3.352, 0.75, 9.95], [8.08, 4.077, 14.317], [8.358, 6.497, 8.282], [3.023, 8.532, 12.164], [4.641, 8.108, 16.545], [8.8, 4.995, 12.016], [4.256, 7.725, 7.829], [8.714, 6.728, 9.835], [1.822, 1.825, 17.154], [6.817, 6.023, 8.205], [6.866, 10.317, 12.23], [0.756, 1.252, 14.546], [9.309, 7.623, 12.314], [4.945, 0.463, 9.575], [9.848, 2.943, 8.004], [9.446, 10.3, 8.242], [1.793, 9.177, 12.991], [4.066, 5.213, 5.826], [10.266, 4.38, 11.921], [5.896, 3.523, 7.858], [5.955, 1.586, 5.932], [10.474, 4.151, 5.715], [6.244, 3.152, 6.312], [1.408, 8.662, 8.065], [2.59, 8.597, 5.824], [10.284, 9.016, 6.102], [8.441, 7.936, 7.602], [7.213, 2.393, 10.56], [7.642, 9.028, 14.204], [6.064, 0.06, 6.546], [7.864, 3.404, 6.125], [1.165, 8.214, 6.532], [2.559, 4.74, 5.378], [1.379, 4.453, 7.881], [5.799, 1.698, 10.182], [4.384, 9.359, 12.601], [1.242, 4.994, 6.329], [0.971, 6.608, 6.361], [2.449, 6.549, 9.311], [8.48, 8.522, 15.539], [9.408, 0.181, 9.78], [5.413, 9.578, 10.241], [7.088, 3.935, 9.994], [9.262, 3.897, 6.79], [3.867, 6.323, 8.618], [0.491, 0.268, 10.17], [5.434, 0.229, 8.046], [4.122, 8.143, 6.231], [0.46, 7.797, 10.395], [6.134, 4.733, 8.919], [9.126, 5.378, 7.432], [7.634, 10.082, 6.389], [3.843, 5.244, 7.424], [5.838, 6.571, 16.571], [6.018, 7.992, 22.459], [6.016, 0.216, 22.266], [0.555, 10.659, 16.545], [9.517, 7.992, 22.458], [7.769, 5.506, 24.22], [2.748, 8.266, 16.896], [7.418, 4.296, 20.082], [9.52, 0.215, 22.266], [0.767, 3.065, 24.27], [9.517, 4.213, 23.847], [9.125, 5.295, 20.092], [0.712, 2.563, 18.793], [4.266, 5.506, 24.221], [9.515, 2.741, 22.458], [2.67, 5.607, 19.968], [4.266, 8.314, 24.273], [7.767, 3.064, 24.276], [10.772, 7.82, 19.047], [0.707, 1.656, 20.581], [3.082, 9.734, 18.277], [9.519, 9.462, 23.849], [0.768, 8.314, 24.272], [0.768, 0.257, 24.223], [7.628, 6.898, 20.627], [9.766, 10.685, 20.187], [2.221, 9.822, 15.651], [6.003, 3.072, 15.422], [9.814, 3.814, 19.021], [5.653, 4.419, 12.974], [3.185, 3.224, 14.966], [0.766, 5.507, 24.221], [2.518, 4.212, 23.847], [5.956, 5.542, 20.171], [5.748, 9.342, 19.854], [4.642, 0.966, 16.009], [7.767, 0.255, 24.223], [4.303, 1.125, 20.527], [4.956, 1.834, 13.147], [9.519, 5.466, 22.263], [7.033, 10.393, 18.009], [2.518, 0.215, 22.266], [6.018, 5.466, 22.264], [6.018, 2.741, 22.46], [7.305, 1.111, 14.479], [6.018, 4.213, 23.848], [7.767, 6.877, 22.747], [9.034, 8.998, 19.451], [0.827, 5.268, 12.793], [0.714, 6.363, 20.557], [2.518, 2.741, 22.458], [10.176, 0.82, 18.281], [4.267, 3.065, 24.273], [4.267, 1.626, 22.749], [6.148, 0.834, 19.754], [7.768, 8.314, 24.274], [2.516, 5.466, 22.264], [2.518, 9.462, 23.848], [2.29, 7.067, 18.606], [7.472, 5.207, 16.799], [0.766, 6.876, 22.746], [6.018, 9.463, 23.849], [0.766, 1.626, 22.748], [2.517, 7.993, 22.456], [4.267, 0.256, 24.224], [4.156, 6.88, 20.673], [4.399, 4.546, 19.439], [7.235, 8.388, 18.863], [2.113, 3.992, 18.824], [7.766, 1.627, 22.749], [4.267, 6.877, 22.746], [6.584, 1.18, 16.566], [0.688, 7.313, 13.75], [8.34, 2.337, 16.703], [3.677, 5.342, 14.271], [10.249, 2.861, 12.525], [3.039, 6.982, 12.639], [9.293, 6.586, 18.614], [4.322, 5.203, 16.503], [0.665, 8.753, 17.32], [9.186, 7.173, 14.952], [0.924, 9.339, 20.278], [7.935, 1.189, 20.563], [8.552, 4.005, 16.062], [3.312, 9.475, 20.31], [7.48, 6.298, 13.108], [5.75, 2.14, 18.168], [3.149, 0.945, 14.399], [9.385, 9.831, 15.773], [6.341, 7.688, 11.816], [5.712, 6.436, 14.556], [6.062, 6.761, 18.57], [2.217, 6.82, 15.328], [6.279, 2.871, 13.637], [7.413, 2.495, 12.169], [3.821, 3.143, 17.35], [7.474, 8.082, 16.733], [9.415, 0.372, 12.917]]}, "run_times": ["melt and quench of 2 cells with the learned potential PET-MAD, 64 runs (170 atoms): 2,316 to 6,025 s each on 4 vCPUs (AMD EPYC, Intel Xeon).", "r²SCAN relaxation, 127 runs (170 atoms): 137 to 1,621 s each on 16 vCPUs (AMD EPYC, Intel Xeon).", "HSE06 single point, 4 runs (170 atoms): 528 to 2,302 s each on 16 vCPUs (AMD EPYC, Intel Xeon)."]}